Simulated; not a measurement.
{"formula": "AuAlS2", "space_group": "P6_3/mmc", "property": "Seebeck coefficient against doping and temperature", "of": {"carriers": "holes"}, "method": {"name": "Boltzmann equation at a constant relaxation time, on r²SCAN's bands with spin–orbit coupling", "program": "The DFT code and BoltzTraP2 26.3.1", "known_error": "In our only tests with gaps over 1 eV in r²SCAN, on three oxides and TiCoSb, whose gaps reach 2.2 eV, it fell short of all 14 measured coefficients, typically by a third. Our checks add no k-points between the lines that a note describes, so a value can occasionally be off by several times what they show, above all where many bands cross near an edge, as in a supercell."}, "notes": ["Each mass is that of one parabolic band with as many holes and the same conductivity or Seebeck coefficient.", "The values without an axis are for grains of all orientations side by side.", "While one sign of carrier conducts, the coefficient depends on how the relaxation time changes with energy, and not on its length. The second set of values has scattering in proportion to the density of states, which in doped crystals missed measurements by more, nearly always falling short, and sometimes had the wrong sign.", "Doping only moves the Fermi level in the static crystal's bands, which is crude at 10²¹ per cm³. Phonon drag and polarons are left out, and whether the crystal can be so doped or so heated isn't calculated.", "The remaining notes are on the crystal's structure and ground state.", "The gap in r²SCAN is typically 20 to 30% too narrow, by our tests."], "caution": "Some of these results are doubtful; see the notes after them.", "structure": {"cell": {"a": 3.541, "c": 14.285}, "sites": [["Au", "2c", "1/3", "2/3", 0.25], ["Al", "2a", 0, 0, 0], ["S", "4f", "1/3", "2/3", 0.089]], "relaxed_in": "r²SCAN", "starting_structure": "a calculated one, made by putting other elements into a structure from the Materials Project or the Crystallography Open Database and relaxing it with the learned potential PET-OMat"}, "values": {"net_doping_per_cm3": [1e+18, 1e+19, 1e+20, 1e+21], "seebeck_coefficient_microvolt_per_K": {"300 K": [637, 439, 245, 93], "600 K": [747, 548, 353, 180], "900 K": [812, 614, 417, 230]}, "seebeck_coefficient_with_scattering_by_density_of_states_microvolt_per_K": {"300 K": [595, 398, 209, 41], "600 K": [681, 483, 286, 104], "900 K": [741, 543, 346, 162]}, "seebeck_coefficient_by_axis_microvolt_per_K": {"a": {"300 K": [628, 430, 237, 90], "600 K": [744, 546, 351, 184], "900 K": [817, 619, 422, 237]}, "c": {"300 K": [649, 451, 257, 96], "600 K": [750, 551, 355, 176], "900 K": [807, 609, 411, 222]}}, "conductivity_over_relaxation_time_1e18_per_ohm_m_s": {"300 K": [0.033, 0.33, 3.2, 28], "600 K": [0.028, 0.28, 2.8, 25], "900 K": [0.025, 0.25, 2.4, 23]}, "conductivity_over_relaxation_time_by_axis_1e18_per_ohm_m_s": {"a": {"300 K": [0.028, 0.28, 2.7, 22], "600 K": [0.023, 0.23, 2.3, 21], "900 K": [0.02, 0.2, 2.0, 19]}, "c": {"300 K": [0.041, 0.41, 4.1, 40], "600 K": [0.038, 0.38, 3.7, 35], "900 K": [0.033, 0.33, 3.3, 31]}}, "undoped_seebeck_coefficient_microvolt_per_K": {"900 K": -573}, "undoped_seebeck_coefficient_with_scattering_by_density_of_states_microvolt_per_K": {"900 K": -1045}, "undoped_seebeck_coefficient_by_axis_microvolt_per_K": {"a": {"900 K": -626}, "c": {"900 K": -489}}, "undoped_conductivity_over_relaxation_time_1e18_per_ohm_m_s": {"900 K": 0.00015}, "undoped_conductivity_over_relaxation_time_by_axis_1e18_per_ohm_m_s": {"a": {"900 K": 0.00013}, "c": {"900 K": 0.00017}}, "undoped_carriers_of_each_sign_per_cm3": {"900 K": 1400000000000000.0}, "fermi_level_below_the_valence_band_top_eV": {"300 K": [-0.13, -0.07, 0.0, 0.1], "600 K": [-0.32, -0.2, -0.08, 0.07], "900 K": [-0.54, -0.36, -0.18, 0.02]}, "conductivity_mass_in_electron_masses": {"300 K": [0.86, 0.87, 0.89, 1.0], "600 K": [1.0, 1.0, 1.0, 1.1], "900 K": [1.1, 1.1, 1.2, 1.2]}, "seebeck_mass_in_electron_masses": {"300 K": [3.0, 3.0, 3.0, 3.3], "600 K": [3.6, 3.6, 3.6, 4.0], "900 K": [3.9, 3.9, 4.0, 4.1]}, "highest_power_factor_over_relaxation_time_1e10_W_per_m_K2_s": {"300 K": null, "600 K": 83, "900 K": 120}, "doping_at_that_power_factor_per_cm3": {"300 K": null, "600 K": 1e+21, "900 K": 1e+21}, "seebeck_coefficient_at_that_power_factor_microvolt_per_K": {"300 K": null, "600 K": 180, "900 K": 230}, "with_a_coefficient_of_at_least_100_microvolt_per_K": {"highest_power_factor_over_relaxation_time_1e10_W_per_m_K2_s": {"300 K": 24}, "doping_at_that_power_factor_per_cm3": {"300 K": 4e+20}, "seebeck_coefficient_at_that_power_factor_microvolt_per_K": {"300 K": 146}}, "gap_of_these_bands_eV": 1.89}, "ground_state": {"method": "r²SCAN", "program": "dft", "energy_above_hull_meV_per_atom": 0, "magnetic_order": "none"}, "notes_on_the_results": {"notes": ["The bands have a gap of 1.89 eV, against a gap of 1.97 eV without spin–orbit coupling.", "The sums count the calculated bands' states within 1.2 eV of the band edges, with BoltzTraP2's limit on the Fermi function's argument (fd._FD_XMAX) set to 60. For the second set, our script finds the mean squared velocity at each energy in bins of 0.005 meV, on up to eight randomly shifted k-meshes.", "BoltzTraP2 interpolated the bands from 406 k-points that symmetry leaves distinct, and misses further points near the edges by about 1 meV. The crystal's lattice planes lie up to 14.3 Å apart, so each k-point near a band edge was put on a line of 12 across the zone, at right angles to those planes. As a check, the sums were repeated with lines of half as many, and with a Fourier series that is smoother from one line to the next, each time with other random shifts. That changes the given tables of Seebeck coefficients and conductivities by 3% or less, with a coefficient's size taken as at least 86 μV/K and at most 500. Any that it changes by over 5%, or doesn't give, is null, as is an axis's coefficient wherever its conductivity is. So is any mass or power factor that rests on one, or itself changes by over 10%, or whose best doping isn't settled.", "The undoped values hang on the gap, and the coefficient above all on the assumption that electrons and holes have the same relaxation time. At 900 K they hold only for a perfect crystal, since a real one's defects can outnumber so few carriers. At 300 and 600 K so few carriers cross the gap that they aren't given.", "The highest power factor is sought among the dopings of 10¹⁷ to 10²¹ per cm³ that give the coefficient the carriers' own sign, and leave the Fermi level within 0.5 eV of the gap. At 600 and 900 K it is still rising at one of those limits."]}, "run_times": {"this_property": ["r²SCAN+SOC single point with band energies, 3 runs (8 atoms, 98 k-points): from 8 s (bands at 32 k-points) to 18 s (bands at 126 k-points) on 16 vCPUs (Intel Xeon), summing to 37 s.", "r²SCAN+SOC single point with band energies (8 atoms, 98 k-points, bands at 246 k-points): 2.2 min on 4 vCPUs (Intel Xeon).", "BoltzTraP2, band interpolation and Boltzmann transport, 3 runs (8 atoms, 8 bands): from 18 s to 20 s (both of those: 406 irreducible k-points) on 4 vCPUs (AMD EPYC), summing to 57 s.", "Together these used 23 vCPU-minutes."]}}